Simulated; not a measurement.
{"step": "SiCH3* + H* → CH4* + Si*", "face": "NiSi₂(111)", "about": "Part of a network of reactions for the thermal atomic layer deposition of NiSi2 on itself. The slab was cut from the crystal at rev-vdW-DF2's lattice (a = 5.437 Å), and is 10.9 Å thick, with its lowest 50% of atoms held and Si outermost. In rev-vdW-DF2 it had the lowest surface energy of 18 endings of 9 low-index faces that aren't polar, each in its smallest cell, at chemical potentials midway between those of the film's equilibria with its two neighbouring solids. In rev-vdW-DF2's tests of this slab with Cl, CO and an adatom, a finer k-mesh than the energies' moved an energy of adsorption by up to 0.02 eV (2.5%), a wider cell (where the site was the same) by 0.009 eV (1.1%), and more held layers by 0.01 eV (1.2%), where the percentages are of those energies' mean size.", "method": "Plane-wave PAW DFT in our DFT code. rev-vdW-DF2 made the structures and vibrations, from starts that learned potentials proposed, and r²SCAN+rVV10, optB88-vdW and RPBE are single points on those structures. optB88-vdW is close kin to rev-vdW-DF2, so their agreement shows little, and RPBE has no dispersion, so it binds large fragments too weakly. A star marks what is adsorbed. Each fragment is alone in its cell on a clean face, where a film that grows is crowded and rough. Energies are electronic, with no zero-point energy unless they say so. The slab is Ni36Si72, with its lowest 54 atoms held, in a cell of 1.15 nm² by 27.5 Å, with a dipole correction. Its k-mesh is 2×2 shifted for structures and 3×3 shifted for energies, which are extrapolated from a Gaussian smearing of 0.2 eV. Each energy had a search for lower electronic states. rev-vdW-DF2's also tested for a magnet, and the other methods have spin only where it found one. Wavenumbers are with the slab held still, so by the reduced mass the stretch of a bond to one of its atoms is too low, by up to about half where that atom is much the lighter. Reactants and products are each at their lowest found, and apart, from runs that aren't among those timed here. Atoms count as bonded within 1.22 times the sum of their covalent radii plus 0.1 Å, and hollows of different stacking aren't told apart.", "search": "The learned potential PET-MAD began 18 scans and 40 guesses with the bonds half made, and refined the lowest, which it also tried at 24 other places. Another learned potential climbed from 32 copies of the lowest tops. DFT tried 2 of the lowest paths, and a lower one may exist. Moves between sites and conformers are taken to be faster than the step. One calculator jumped between all these structures, which is the likely cause of any warning on its trajectory's energy.", "known_errors": ["Against 15 barriers of small molecules on Ru, Rh, Ir and NiAl, derived from measurements (three are those of functionals that match molecular beams, one of them RPBE), the mean absolute error was 0.41 eV (46% of the mean size) in rev-vdW-DF2, 0.50 (55%) in r²SCAN+rVV10, 0.35 (39%) in optB88-vdW and 0.16 (18%) in RPBE. On average rev-vdW-DF2 put the 7 from the gas 0.56 eV (77%) too low, the 5 splittings on the surface 0.29 eV (31%) too low and the 3 recombinations 0.28 eV (22%) too high. In rev-vdW-DF2, 29 differences between them of over 0.2 eV (0.87 on average) were 58% off, and 86% had the right sign. So rev-vdW-DF2 missed our pass mark (0.2 eV and 25%, with differences under 50% off and 85% right in sign). RPBE met it. Trends between faces are barely tested. No measured case had a halogen, a precursor or a large ligand, or was on Mo or a silicide.", "A random 162 steps were searched again on PET-MAD alone, about three times as hard and from another seed. In rev-vdW-DF2 its top was over 0.1 eV lower (about 14% of a typical barrier) in 24, and that much higher in 11. Only 10 of the lower ones were converged saddles that lead to the products, and those were at most 0.5 eV lower.", "As a test of the program alone, VASP made r²SCAN+rVV10 single points on the same structures for 1099 steps of smaller fragments without spin. Its barriers differed from our DFT code's by a mean 0.004 eV (0.6% of their mean size), and by at most 0.03."], "outcome": "The top is a saddle that was converged on DFT's forces, with a negative curvature along its mode. DFT relaxations from its two sides gave the structures before and after it. Those could stop at 0.05 eV/Å, so either may be a shelf and no true minimum.", "top_above_the_reactants_eV": {"rev-vdW-DF2": 1.83, "r²SCAN+rVV10": 2.02, "optB88-vdW": 1.92, "RPBE": 1.92, "range": "0.19 eV, 10% of their mean size (0.19 eV without RPBE)"}, "reaction_energy_eV": {"rev-vdW-DF2": -0.07, "r²SCAN+rVV10": 0.17, "optB88-vdW": -0.1, "RPBE": -0.2, "range": "0.37 eV, 274% of their mean size (0.27 eV without RPBE)", "signs": "differ"}, "rates": {"about": "By transition-state theory, at kT/h over the highest in free energy of the top and the two sides, with no tunnelling, diffusion or count of equivalent paths. Where two fragments meet, a constant is per site, and is to be multiplied by both coverages. The adsorbate's atoms vibrate harmonically on a rigid slab, with imaginary modes and those under 50 cm⁻¹ raised to that, which understates the entropy of what is loosely bound.", "°C": [200, 300, 400], "forward": {"rev-vdW-DF2_zero_point_change_to_the_top_eV": -0.1, "rev-vdW-DF2_prefactor_over_the_top_at_300_°C_per_s": "2.2e+13", "log10_rate_constant_per_s": {"rev-vdW-DF2": [-5.2, -1.9, 0.4], "r²SCAN+rVV10": [-7.2, -3.6, -1.0], "optB88-vdW": [-6.2, -2.7, -0.3], "RPBE": [-6.2, -2.7, -0.3], "range": [2.0, 1.7, 1.4], "range_without_RPBE": [2.0, 1.7, 1.4]}}, "backward": {"rev-vdW-DF2_zero_point_change_to_the_top_eV": -0.15, "rev-vdW-DF2_prefactor_over_the_top_at_300_°C_per_s": "5.7e+10", "log10_rate_constant_per_s": {"rev-vdW-DF2": [-7.9, -4.7, -2.4], "r²SCAN+rVV10": [-7.3, -4.2, -2.0], "optB88-vdW": [-9.3, -5.8, -3.3], "RPBE": [-10.3, -6.7, -4.1], "range": [3.0, 2.5, 2.1], "range_without_RPBE": [2.0, 1.6, 1.3]}}}, "in_rev-vdW-DF2": {"apart": {"SiCH3*": "Si to 1 Ni and 3 Si", "H*": "H to 1 Si", "CH4*": "no bond to the slab", "Si*": "Si to 1 Ni and 3 Si"}, "along_the_path": {"before": {"eV_against_the_top_on_the_structures_mesh": -1.75, "parting_C1–Si5_Å": 1.89, "forming_C1–H6_Å": 2.68, "bonded": "Si to 1 Ni and 2 Si; H to 1 Si"}, "top": {"eV_against_the_top_on_the_structures_mesh": 0.0, "parting_C1–Si5_Å": 2.23, "forming_C1–H6_Å": 1.37, "bonded": "Si to 1 Ni and 2 Si; H to 1 Si"}, "after": {"eV_against_the_top_on_the_structures_mesh": -1.84, "parting_C1–Si5_Å": 4.34, "forming_C1–H6_Å": 1.1, "bonded": "Si to 1 Ni and 3 Si"}}, "at_the_top": {"bonds_to_the_slab_Å": {"Si5–Si(s)": [2.4, 2.42], "Si5–Ni(s)": [2.42], "H6–Si(s)": [1.89]}, "own_bonds_Å": {"C1–H2": 1.1, "C1–H3": 1.1, "C1–H4": 1.1, "C1–Si5": 2.23, "C1–H6": 1.37}, "bader_charge_e": 0.15, "bader_charges_e": {"C1": -0.4, "H2": 0.06, "H3": 0.06, "H4": 0.06, "Si5": 0.35, "H6": 0.02}, "work_function_eV": {"clean": 4.74, "with_it": 4.18}, "d_band_centre_of_the_bonded_atoms_when_clean_eV": -2.67, "largest_move_of_a_slab_atom_Å": 0.09, "wavenumbers_cm-1": "1231i 27i 60 108 194 255 272 428 515 577 1001 1113 1335 1383 1442 2910 2975 3044", "structure_Å": "C1 0.00 0.00 2.94; H2 0.92 0.54 3.20; H3 0.14 -1.09 3.04; H4 -0.77 0.29 3.67; Si5 -1.40 0.94 1.48; H6 0.32 -0.10 1.61; Ni(s) -0.74 0.58 -0.82; Si(s) -0.74 2.80 0.09; Si(s) -2.67 -0.53 0.08; Si(s) 1.20 -0.53 0.00"}}, "run_times": ["a search for a fragment's poses with the learned potential PET-MAD (113 atoms): 285 s on 16 vCPUs (AMD EPYC).", "a search for a step's saddles with the learned potential PET-MAD (114 atoms): 4,206 s on 16 vCPUs (AMD EPYC).", "rev-vdW-DF2 search for a saddle and its ends in our DFT code, with the learned potential PET-MAD choosing the steps (114 atoms): 921 s on 16 vCPUs (AMD EPYC).", "rev-vdW-DF2 relaxation of a slab in our DFT code (108 atoms): 33 s on 16 vCPUs (AMD EPYC).", "rev-vdW-DF2 single point on a slab in our DFT code, with a search for lower electronic states, 3 runs (108 to 114 atoms): 26 to 771 s each on 16 vCPUs (AMD EPYC, Intel Xeon).", "r²SCAN+rVV10 single point on a slab in our DFT code, with a search for lower electronic states, 2 runs (108 to 114 atoms): 128 to 172 s each on 16 vCPUs (AMD EPYC).", "optB88-vdW single point on a slab in our DFT code, with a search for lower electronic states, 2 runs (108 to 114 atoms): 47 to 151 s each on 16 vCPUs (AMD EPYC, Intel Xeon).", "RPBE single point on a slab in our DFT code, with a search for lower electronic states, 2 runs (108 to 114 atoms): 45 to 52 s each on 16 vCPUs (AMD EPYC).", "searches for saddles and their ends with a learned potential, and not DFT (114 atoms): 25 s on one shared H100.", "rev-vdW-DF2 force constants of an adsorbate by finite differences in our DFT code (114 atoms): 824 s on 16 vCPUs (Intel Xeon)."]}